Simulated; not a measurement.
{"series": "Loss of an alkene from OtBu in M(OMe)3(OtBu), in the gas", "what_changes": "the central atom, M", "about": "These values are gathered from the members' own records, and the series may have further members that aren't given here. A pair of members is compared in the methods that have both. The methods disagree on it if two put it in opposite orders, each by more than any stated margin, and it's otherwise too close to tell if one is within that margin. Signs are counted likewise. A percentage is null where the mean size is within the margin. Agreement between methods doesn't show that they're right.", "quantities": [{"quantity": "the reaction's enthalpy at 298 K, in kJ/mol", "methods_and_checks": ["Single points, in Gaussian bases, on PBE0-D3(BJ) structures, with shared vibrational and spin–orbit terms. CCSD(T) is in a triple-zeta basis, with MP2's correction to quadruple zeta. A member may never have been made. The check that follows covers only the members that are marked as within it. On 16 measured enthalpies of reductive elimination (of H2, CH4, SiH4 or a halogen, mostly from groups 13 and 14), ωB97M-V is off by a mean of 11 kJ/mol (3.7%), and passes the marks that were set beforehand."], "members": [{"member": "Ti(OMe)3(OtBu)", "ωB97M-V": 73.0, "PBE0-D3(BJ)": 79.3, "r²SCAN-D4": 76.8, "ωB97M(2)": 79.0, "CCSD(T)": 77.8}, {"member": "Zr(OMe)3(OtBu)", "ωB97M-V": 70.2, "PBE0-D3(BJ)": 77.2, "r²SCAN-D4": 73.9, "ωB97M(2)": 75.2, "CCSD(T)": 72.9}, {"member": "Hf(OMe)3(OtBu)", "ωB97M-V": 69.8, "PBE0-D3(BJ)": 75.6, "r²SCAN-D4": 72.2, "ωB97M(2)": 75.5, "CCSD(T)": 71.8}, {"member": "Si(OMe)3(OtBu)", "ωB97M-V": 64.8, "PBE0-D3(BJ)": 66.8, "r²SCAN-D4": 64.4, "ωB97M(2)": 64.8, "CCSD(T)": 60.5}], "agreement": {"margin": 4.0, "all methods": {"on_each_member's_sign": {"agree": 4, "disagree": 0}, "on_each_pair's_order": {"agree": 3, "disagree": 0, "too_close_to_tell": 3}}, "PBE0-D3(BJ) against ωB97M-V": {"on_each_member's_sign": {"agree": 4, "disagree": 0}, "on_each_pair's_order": {"agree": 3, "disagree": 0, "too_close_to_tell": 3}, "mean_difference": 5.27, "mean_absolute_difference_as_percent_of_the_mean_size": 7.6, "mean_absolute_difference_in_changes_between_members_as_percent_of_their_mean_size": 62.0}, "r²SCAN-D4 against ωB97M-V": {"on_each_member's_sign": {"agree": 4, "disagree": 0}, "on_each_pair's_order": {"agree": 3, "disagree": 0, "too_close_to_tell": 3}, "mean_difference": 2.38, "mean_absolute_difference_as_percent_of_the_mean_size": 3.7, "mean_absolute_difference_in_changes_between_members_as_percent_of_their_mean_size": 55.6}, "ωB97M(2) against ωB97M-V": {"on_each_member's_sign": {"agree": 4, "disagree": 0}, "on_each_pair's_order": {"agree": 3, "disagree": 0, "too_close_to_tell": 3}, "mean_difference": 4.18, "mean_absolute_difference_as_percent_of_the_mean_size": 6.0, "mean_absolute_difference_in_changes_between_members_as_percent_of_their_mean_size": 74.8}, "CCSD(T) against ωB97M-V": {"on_each_member's_sign": {"agree": 4, "disagree": 0}, "on_each_pair's_order": {"agree": 3, "disagree": 0, "too_close_to_tell": 3}, "mean_difference": 1.3, "mean_absolute_difference_as_percent_of_the_mean_size": 5.0, "mean_absolute_difference_in_changes_between_members_as_percent_of_their_mean_size": 112.0}}}, {"quantity": "the saddle point's enthalpy over the separate reactants at 298 K, in kJ/mol", "methods_and_checks": ["Single points, in Gaussian bases, on PBE0-D3(BJ) structures, with shared vibrational and spin–orbit terms. CCSD(T) is in a triple-zeta basis, with MP2's correction to quadruple zeta. A member may never have been made. The check that follows covers only the members that are marked as within it. A check on 9 measured activation energies (of β-hydride elimination from alkyls of B, Al and Ga, and of the decay of SiH4, Si2H6 and GeH4) missed its marks, as only 5 gave a saddle in PBE0. With ωB97M-V added for such saddles, 9 of the same cases give one, and ωB97M-V is off by a mean of 10 kJ/mol (6.3%), and most on Si2H6, whose saddle lies under its products. Its changes between like molecules are 83% off, and too few are clear for a verdict."], "members": [{"member": "Ti(OMe)3(OtBu)", "ωB97M-V": 221.9, "PBE0-D3(BJ)": 219.9, "r²SCAN-D4": 204.2, "ωB97M(2)": 219.8, "CCSD(T)": 230.0}, {"member": "Zr(OMe)3(OtBu)", "ωB97M-V": 254.3, "PBE0-D3(BJ)": 246.4, "r²SCAN-D4": 228.5, "ωB97M(2)": 254.4, "CCSD(T)": 261.9}, {"member": "Hf(OMe)3(OtBu)", "ωB97M-V": 254.7, "PBE0-D3(BJ)": 247.3, "r²SCAN-D4": 229.3, "ωB97M(2)": 254.9, "CCSD(T)": 264.5}, {"member": "Si(OMe)3(OtBu)", "ωB97M-V": 226.6, "PBE0-D3(BJ)": 220.1, "r²SCAN-D4": 204.9, "ωB97M(2)": 230.3, "CCSD(T)": 237.2}], "agreement": {"margin": 4.0, "all methods": {"on_each_member's_sign": {"agree": 4, "disagree": 0}, "on_each_pair's_order": {"agree": 4, "disagree": 0, "too_close_to_tell": 2}}, "PBE0-D3(BJ) against ωB97M-V": {"on_each_member's_sign": {"agree": 4, "disagree": 0}, "on_each_pair's_order": {"agree": 4, "disagree": 0, "too_close_to_tell": 2}, "mean_difference": -5.95, "mean_absolute_difference_as_percent_of_the_mean_size": 2.5, "mean_absolute_difference_in_changes_between_members_as_percent_of_their_mean_size": 14.8}, "r²SCAN-D4 against ωB97M-V": {"on_each_member's_sign": {"agree": 4, "disagree": 0}, "on_each_pair's_order": {"agree": 4, "disagree": 0, "too_close_to_tell": 2}, "mean_difference": -22.6, "mean_absolute_difference_as_percent_of_the_mean_size": 9.5, "mean_absolute_difference_in_changes_between_members_as_percent_of_their_mean_size": 22.2}, "ωB97M(2) against ωB97M-V": {"on_each_member's_sign": {"agree": 4, "disagree": 0}, "on_each_pair's_order": {"agree": 5, "disagree": 0, "too_close_to_tell": 1}, "mean_difference": 0.475, "mean_absolute_difference_as_percent_of_the_mean_size": 0.6, "mean_absolute_difference_in_changes_between_members_as_percent_of_their_mean_size": 13.9}, "CCSD(T) against ωB97M-V": {"on_each_member's_sign": {"agree": 4, "disagree": 0}, "on_each_pair's_order": {"agree": 5, "disagree": 0, "too_close_to_tell": 1}, "mean_difference": 9.02, "mean_absolute_difference_as_percent_of_the_mean_size": 3.8, "mean_absolute_difference_in_changes_between_members_as_percent_of_their_mean_size": 8.5}}}]}